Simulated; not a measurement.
{"material": "Ru(0001) on RuO₂(101) (rutile structure)", "family": "metal films on metallic oxides", "design": {"metal": "Ru(0001)", "substrate": "RuO2(101)"}, "interface": "Ru(0001) on RuO₂(101) (rutile structure)", "metal_structure": "hcp", "model": "A clean film on a clean face, at 0 K. It is strained to a common cell with at least six of its atoms to a layer, and never to a smaller one or a multiple of that, even where the two lattices match, so it usually meets the face at many different sites. The work of adhesion is the work to part them, or twice the metal's surface energy if that is less. The contact angle follows from it by the Young–Dupré equation.", "method": "r²SCAN+rVV10 with PAW at 450 eV, in the DFT code. The learned potential PET-MAD searched for the face's reconstruction and the film's placing, and DFT relaxed the lowest that it found, with the ceramic's lower half held and the film's outer layers rigid. There is no dipole correction. Each material's crystal and surface energy, and an insulator's band edges, were calculated once beforehand, and aren't among this design's timed runs.", "check_against_measurements": {"summary": "No measurement of wetting was found for these crystals, so the values are unchecked. On insulating oxides and halides, the same method's changes were 0.73 J/m² off, against 0.84 for predicting none.", "properties": {}}, "known_limit": "There is no Hubbard U, and no spin unless the metal is a magnet, so the oxide's metal ions at the cut face may be poorly described.", "work_of_adhesion_J_per_m2": 3.06, "work_to_part_J_per_m2": 3.06, "work_to_part_before_sides_relax_J_per_m2": 3.98, "work_to_part_by_PET_MAD_J_per_m2": 2.49, "given_back_as_sides_relax_J_per_m2": {"film": 0.17, "ceramic": 0.74}, "contact_angle_degrees": 93, "metal_surface_energy_J_per_m2": 3.24, "ceramic_surface_energy_mean_of_both_faces_J_per_m2": 1.82, "first_layer_above_highest_ceramic_atom_angstrom": 1.63, "first_layer_to_nearest_ceramic_atom": {"Ru–O": {"least_angstrom": 1.93, "mean_angstrom": 2.24, "film_atoms": 15, "film_atoms_near_the_least": 11, "near_means_within_angstrom": 0.35}, "Ru–Ru": {"least_angstrom": 2.54, "mean_angstrom": 2.82, "film_atoms": 15, "film_atoms_near_the_least": 10, "near_means_within_angstrom": 0.35}}, "in_the_top_angstrom_of_a_cell_of_the_bare_face": "2 O and 2 Ru", "area_angstrom2": 97.2, "film_principal_strains": [0.0446, -0.0143], "angle_as_laid_between_film_shortest_in_plane_bond_and_face_shortest_repeat_degrees": 7.7, "k_mesh": [4, 2, 1], "crystals": ["RuO₂ is indexed in P42/mnm, with a = 4.467 Å, c = 3.104 Å, as DFT relaxed it. It started from the Crystallography Open Database's entry 9007541, which PET-MAD relaxed first."], "structure_relaxed_by_PET_MAD": {"cell_angstrom": [[-5.439, 4.467, 0.0], [-10.879, -8.934, 0.0], [0.0, 0.0, 28.153]], "elements": ["O", "O", "O", "O", "O", "O", "O", "O", "Ru", "Ru", "Ru", "Ru", "Ru", "Ru", "Ru", "Ru", "O", "O", "O", "O", "O", "O", "O", "O", "O", "O", "O", "O", "O", "O", "O", "O", "Ru", "Ru", "Ru", "Ru", "Ru", "Ru", "Ru", "Ru", "O", "O", "O", "O", "O", "O", "O", "O", "O", "O", "O", "O", "O", "O", "O", "O", "Ru", "Ru", "Ru", "Ru", "Ru", "Ru", "Ru", "Ru", "O", "O", "O", "O", "O", "O", "O", "O", "O", "O", "O", "O", "O", "O", "O", "O", "Ru", "Ru", "Ru", "Ru", "Ru", "Ru", "Ru", "Ru", "O", "O", "O", "O", "O", "O", "O", "O", "Ru", "Ru", "Ru", "Ru", "Ru", "Ru", "Ru", "Ru", "Ru", "Ru", "Ru", "Ru", "Ru", "Ru", "Ru", "Ru", "Ru", "Ru", "Ru", "Ru", "Ru", "Ru", "Ru", "Ru", "Ru", "Ru", "Ru", "Ru", "Ru", "Ru", "Ru", "Ru", "Ru", "Ru", "Ru", "Ru", "Ru", "Ru", "Ru", "Ru", "Ru", "Ru", "Ru", "Ru", "Ru", "Ru", "Ru", "Ru", "Ru", "Ru", "Ru", "Ru", "Ru", "Ru", "Ru", "Ru", "Ru", "Ru", "Ru", "Ru"], "positions_angstrom": [[-10.154, -1.296, 5.501], [-10.154, -5.763, 5.501], [-4.715, 3.171, 5.501], [-4.715, -1.296, 5.501], [-7.435, -0.942, 5.5], [-7.435, -5.409, 5.5], [-12.875, -5.409, 5.5], [-1.996, -0.942, 5.5], [-8.929, -4.586, 6.234], [-14.368, -4.586, 6.234], [-3.49, -0.119, 6.234], [-8.929, -0.119, 6.234], [-6.209, -2.117, 6.234], [-11.649, -2.117, 6.234], [-11.649, -6.584, 6.234], [-6.209, 2.35, 6.234], [-7.848, -3.133, 6.985], [-13.288, -3.133, 6.985], [-2.409, 1.334, 6.985], [-7.848, 1.334, 6.985], [-10.568, -3.57, 6.985], [-10.568, -8.037, 6.985], [-5.129, 0.897, 6.985], [-5.129, -3.57, 6.985], [-6.439, -1.361, 7.987], [-11.878, -1.361, 7.987], [-11.878, -5.828, 7.987], [-6.439, 3.106, 7.987], [-9.158, -0.874, 7.987], [-9.158, -5.341, 7.987], [-14.598, -5.341, 7.987], [-3.719, -0.874, 7.987], [-10.75, -4.45, 8.744], [-16.19, -4.45, 8.744], [-5.311, 0.017, 8.744], [-10.75, 0.017, 8.744], [-8.031, -2.252, 8.743], [-13.47, -2.252, 8.743], [-13.47, -6.719, 8.743], [-8.031, 2.215, 8.743], [-9.632, -3.103, 9.532], [-9.632, -7.57, 9.532], [-4.193, 1.364, 9.532], [-4.193, -3.103, 9.532], [-6.912, -3.598, 9.532], [-12.352, -3.598, 9.532], [-1.473, 0.869, 9.532], [-6.912, 0.869, 9.532], [-8.196, -1.389, 10.531], [-8.194, -5.858, 10.524], [-13.645, -5.841, 10.528], [-2.759, -1.375, 10.514], [-5.484, -0.844, 10.518], [-10.903, -0.869, 10.521], [-10.923, -5.32, 10.529], [-5.487, 3.612, 10.524], [-7.057, -4.486, 11.303], [-12.527, -4.444, 11.319], [-1.655, 0.014, 11.31], [-7.094, 0.011, 11.313], [-9.796, -2.264, 11.325], [-9.807, -6.71, 11.316], [-4.378, 2.232, 11.322], [-4.361, -2.223, 11.294], [-5.974, -3.057, 12.03], [-11.392, -3.096, 12.106], [-11.406, -7.567, 12.064], [-5.984, 1.394, 12.092], [-8.675, -3.666, 12.065], [-14.126, -3.603, 12.072], [-3.27, 0.846, 12.06], [-8.696, 0.854, 12.063], [-9.942, -1.417, 13.097], [-9.953, -5.876, 13.124], [-4.578, 3.073, 13.129], [-4.535, -1.347, 13.056], [-7.264, -0.806, 13.099], [-7.167, -5.368, 13.088], [-12.715, -5.311, 13.096], [-1.86, -0.829, 13.086], [-8.758, -4.568, 13.868], [-14.319, -4.556, 13.881], [-3.46, -0.018, 13.915], [-8.904, -0.036, 13.871], [-6.134, -2.162, 13.833], [-11.5, -2.209, 13.986], [-11.6, -6.62, 13.884], [-6.24, 2.287, 13.89], [-7.656, -3.094, 14.476], [-13.182, -3.098, 14.673], [-2.346, 1.432, 14.495], [-7.812, 1.426, 14.698], [-10.321, -3.678, 14.569], [-10.38, -7.973, 14.704], [-5.137, 0.781, 14.691], [-4.992, -3.548, 14.506], [-10.33, 1.123, 16.416], [-7.812, 0.141, 16.279], [-10.676, 3.762, 16.136], [-12.469, -0.679, 16.277], [-9.891, -1.494, 16.279], [-12.833, 2.018, 16.289], [-14.592, -2.427, 16.134], [-12.109, -3.388, 16.351], [-15.056, 0.296, 16.343], [-16.685, -4.361, 16.337], [-14.181, -5.161, 16.367], [-17.115, -1.551, 16.361], [-18.798, -5.994, 16.128], [-16.246, -6.908, 16.301], [-19.146, -3.34, 16.341], [-11.854, 0.785, 18.384], [-9.254, -0.102, 18.391], [-12.124, 3.494, 18.361], [-13.978, -1.005, 18.367], [-11.447, -1.874, 18.377], [-14.351, 1.714, 18.386], [-16.108, -2.773, 18.383], [-13.62, -3.646, 18.384], [-16.502, -0.106, 18.427], [-18.317, -4.607, 18.381], [-15.759, -5.475, 18.415], [-18.652, -1.902, 18.435], [-9.571, 2.634, 18.33], [-17.911, -7.233, 18.361], [-20.83, -3.706, 18.41], [-10.227, 1.114, 20.525], [-7.689, 0.221, 20.525], [-10.59, 3.795, 20.525], [-12.403, -0.672, 20.525], [-9.865, -1.566, 20.525], [-12.766, 2.008, 20.525], [-14.579, -2.459, 20.525], [-12.04, -3.352, 20.525], [-14.942, 0.221, 20.525], [-16.755, -4.246, 20.525], [-14.216, -5.139, 20.525], [-17.117, -1.566, 20.525], [-18.93, -6.033, 20.525], [-16.392, -6.926, 20.525], [-19.293, -3.352, 20.525], [-11.799, 0.817, 22.653], [-9.26, -0.077, 22.653], [-12.161, 3.497, 22.653], [-13.974, -0.97, 22.653], [-11.436, -1.864, 22.653], [-14.337, 1.71, 22.653], [-16.15, -2.757, 22.653], [-13.612, -3.65, 22.653], [-16.513, -0.077, 22.653], [-18.326, -4.544, 22.653], [-15.788, -5.437, 22.653], [-18.689, -1.864, 22.653], [-9.623, 2.603, 22.653], [-17.963, -7.224, 22.653], [-20.864, -3.65, 22.653]]}, "structure_relaxed_by_DFT": {"cell_angstrom": [[-5.439, 4.467, 0.0], [-10.879, -8.934, 0.0], [0.0, 0.0, 28.153]], "elements": ["O", "O", "O", "O", "O", "O", "O", "O", "Ru", "Ru", "Ru", "Ru", "Ru", "Ru", "Ru", "Ru", "O", "O", "O", "O", "O", "O", "O", "O", "O", "O", "O", "O", "O", "O", "O", "O", "Ru", "Ru", "Ru", "Ru", "Ru", "Ru", "Ru", "Ru", "O", "O", "O", "O", "O", "O", "O", "O", "O", "O", "O", "O", "O", "O", "O", "O", "Ru", "Ru", "Ru", "Ru", "Ru", "Ru", "Ru", "Ru", "O", "O", "O", "O", "O", "O", "O", "O", "O", "O", "O", "O", "O", "O", "O", "O", "Ru", "Ru", "Ru", "Ru", "Ru", "Ru", "Ru", "Ru", "O", "O", "O", "O", "O", "O", "O", "O", "Ru", "Ru", "Ru", "Ru", "Ru", "Ru", "Ru", "Ru", "Ru", "Ru", "Ru", "Ru", "Ru", "Ru", "Ru", "Ru", "Ru", "Ru", "Ru", "Ru", "Ru", "Ru", "Ru", "Ru", "Ru", "Ru", "Ru", "Ru", "Ru", "Ru", "Ru", "Ru", "Ru", "Ru", "Ru", "Ru", "Ru", "Ru", "Ru", "Ru", "Ru", "Ru", "Ru", "Ru", "Ru", "Ru", "Ru", "Ru", "Ru", "Ru", "Ru", "Ru", "Ru", "Ru", "Ru", "Ru", "Ru", "Ru", "Ru", "Ru"], "positions_angstrom": [[-10.154, -1.296, 5.501], [-10.154, -5.763, 5.501], [-4.715, 3.171, 5.501], [-4.715, -1.296, 5.501], [-7.435, -0.942, 5.5], [-7.435, -5.409, 5.5], [-12.875, -5.409, 5.5], [-1.996, -0.942, 5.5], [-8.929, -4.586, 6.234], [-14.368, -4.586, 6.234], [-3.49, -0.119, 6.234], [-8.929, -0.119, 6.234], [-6.209, -2.117, 6.234], [-11.649, -2.117, 6.234], [-11.649, -6.584, 6.234], [-6.209, 2.35, 6.234], [-7.848, -3.133, 6.985], [-13.288, -3.133, 6.985], [-2.409, 1.334, 6.985], [-7.848, 1.334, 6.985], [-10.568, -3.57, 6.985], [-10.568, -8.037, 6.985], [-5.129, 0.897, 6.985], [-5.129, -3.57, 6.985], [-6.439, -1.361, 7.987], [-11.878, -1.361, 7.987], [-11.878, -5.828, 7.987], [-6.439, 3.106, 7.987], [-9.158, -0.874, 7.987], [-9.158, -5.341, 7.987], [-14.598, -5.341, 7.987], [-3.719, -0.874, 7.987], [-10.75, -4.45, 8.744], [-16.19, -4.45, 8.744], [-5.311, 0.017, 8.744], [-10.75, 0.017, 8.744], [-8.031, -2.252, 8.743], [-13.47, -2.252, 8.743], [-13.47, -6.719, 8.743], [-8.031, 2.215, 8.743], [-9.632, -3.103, 9.532], [-9.632, -7.57, 9.532], [-4.193, 1.364, 9.532], [-4.193, -3.103, 9.532], [-6.912, -3.598, 9.532], [-12.352, -3.598, 9.532], [-1.473, 0.869, 9.532], [-6.912, 0.869, 9.532], [-8.19, -1.379, 10.529], [-8.189, -5.84, 10.522], [-13.644, -5.826, 10.525], [-2.754, -1.362, 10.513], [-5.478, -0.849, 10.518], [-10.896, -0.881, 10.524], [-10.916, -5.329, 10.526], [-5.492, 3.61, 10.522], [-7.05, -4.491, 11.303], [-12.523, -4.444, 11.312], [-1.662, 0.019, 11.308], [-7.092, 0.009, 11.308], [-9.792, -2.26, 11.315], [-9.807, -6.701, 11.316], [-4.385, 2.242, 11.31], [-4.358, -2.215, 11.285], [-5.969, -3.062, 12.041], [-11.38, -3.112, 12.102], [-11.39, -7.577, 12.051], [-5.993, 1.394, 12.075], [-8.662, -3.652, 12.058], [-14.1, -3.57, 12.057], [-3.269, 0.875, 12.062], [-8.701, 0.848, 12.062], [-9.958, -1.415, 13.075], [-9.964, -5.865, 13.116], [-4.602, 3.09, 13.093], [-4.527, -1.333, 13.029], [-7.257, -0.818, 13.088], [-7.173, -5.378, 13.082], [-12.726, -5.295, 13.076], [-1.867, -0.811, 13.081], [-8.753, -4.57, 13.848], [-14.349, -4.562, 13.862], [-3.476, -0.023, 13.92], [-8.906, -0.06, 13.859], [-6.113, -2.151, 13.819], [-11.507, -2.212, 13.978], [-11.631, -6.594, 13.882], [-6.244, 2.313, 13.862], [-7.625, -3.105, 14.478], [-13.195, -3.093, 14.653], [-2.382, 1.472, 14.484], [-7.797, 1.394, 14.653], [-10.257, -3.615, 14.561], [-10.445, -8.002, 14.65], [-5.154, 0.812, 14.633], [-4.991, -3.555, 14.486], [-10.304, 1.112, 16.402], [-7.785, 0.108, 16.252], [-10.534, 3.838, 16.159], [-12.479, -0.676, 16.272], [-9.868, -1.537, 16.267], [-12.888, 1.926, 16.321], [-14.634, -2.491, 16.157], [-12.116, -3.421, 16.341], [-15.062, 0.289, 16.343], [-16.713, -4.36, 16.303], [-14.178, -5.194, 16.342], [-17.118, -1.563, 16.36], [-18.879, -6.066, 16.137], [-16.278, -6.908, 16.29], [-19.228, -3.438, 16.31], [-11.845, 0.758, 18.371], [-9.257, -0.119, 18.361], [-12.142, 3.454, 18.34], [-13.991, -1.034, 18.36], [-11.453, -1.902, 18.365], [-14.361, 1.687, 18.389], [-16.144, -2.806, 18.388], [-13.635, -3.691, 18.378], [-16.519, -0.141, 18.407], [-18.336, -4.636, 18.365], [-15.77, -5.493, 18.372], [-18.674, -1.935, 18.408], [-9.586, 2.596, 18.344], [-17.94, -7.264, 18.359], [-20.873, -3.727, 18.407], [-10.242, 1.084, 20.472], [-7.704, 0.19, 20.472], [-10.605, 3.764, 20.472], [-12.418, -0.703, 20.472], [-9.88, -1.597, 20.472], [-12.781, 1.977, 20.472], [-14.594, -2.49, 20.472], [-12.056, -3.383, 20.472], [-14.957, 0.19, 20.472], [-16.77, -4.277, 20.472], [-14.231, -5.17, 20.472], [-17.132, -1.597, 20.472], [-18.946, -6.064, 20.472], [-16.407, -6.957, 20.472], [-19.308, -3.383, 20.472], [-11.814, 0.786, 22.6], [-9.275, -0.108, 22.6], [-12.176, 3.466, 22.6], [-13.99, -1.001, 22.6], [-11.451, -1.894, 22.6], [-14.352, 1.679, 22.6], [-16.165, -2.788, 22.6], [-13.627, -3.681, 22.6], [-16.528, -0.108, 22.6], [-18.341, -4.575, 22.6], [-15.803, -5.468, 22.6], [-18.704, -1.894, 22.6], [-9.638, 2.572, 22.6], [-17.978, -7.255, 22.6], [-20.88, -3.681, 22.6]]}, "run_times": ["search of a film's placings with PET-MAD (156 atoms): 94 s on 16 vCPUs (Intel Xeon).", "r²SCAN+rVV10 relaxation of a slab, 5 runs (60 to 156 atoms): 54 to 788 s each on 16 vCPUs (AMD EPYC, Intel Xeon)."]}